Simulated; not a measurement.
{"formula": "BiSbO4", "space_group": "C2/c", "property": "point defect", "of": {"defect": "O vacancy", "site": ["O", "8f", 0.0963, 0.0921, 0.9614]}, "method": {"name": "DD-RSH-CAM supercell at one k-point, with the atoms held where r²SCAN left them after a search in PBEsol, and corrected for its size", "program": "Our DFT code for the hybrid's energies, with VASP 6.6.1 for the search and the defect's orbitals, our DFT code for the band gap and the permittivities, and pydefect 0.10.1 for the correction", "known_error": "Seven anion vacancies' levels were 0.2 eV from measured ones on average. Those checks against measurement, and any on this hybrid's levels in the notes, took its energies from VASP, and weren't repeated with our DFT code's, which are used here."}, "notes": ["In our tests on nine oxides of Zn, Cd or main-group metals, DD-RSH-CAM's gap was always wider than the measured one, by 0.7 eV on average. So this gap may be too wide, and levels may lie nearer one edge or both than is given.", "The remaining notes are on the crystal's structure and ground state.", "With spin–orbit coupling a gap in r²SCAN is usually too narrow, so it needn't be nearer the real one than the gap without."], "caution": "Some of these results are doubtful; see the notes after them.", "structure": {"cell": {"a": 12.056, "b": 4.917, "c": 5.507, "beta": 104.96}, "sites": [["Bi", "4e", 0, 0.2379, 0.25], ["Sb", "4c", 0.25, 0.25, 0], ["O", "8f", 0.0963, 0.0921, 0.9614], ["O", "8f", 0.1879, 0.4599, 0.6828]], "relaxed_in": "r²SCAN", "starting_structure": "a measured one from the Crystallography Open Database"}, "values": {"host_band_gap_eV": 5.06, "stable_charges": [2, 0, -2], "further_charges_may_be_stable": true, "transition_levels": [{"charges": "+2/0", "above_valence_band_eV": 3.03, "below_conduction_band_eV": 2.04}, {"charges": "0/-2", "above_valence_band_eV": 4.28, "below_conduction_band_eV": 0.78}]}, "ground_state": {"method": "r²SCAN", "program": "our DFT code", "energy_above_hull_meV_per_atom": 0, "magnetic_order": "none"}, "notes_on_the_results": {"notes": ["Charges from +2 to −2 were calculated, in a supercell of 60 atoms whose images lie 9.5 Å apart. There, at one mean-value k-point, away from Γ, VASP relaxed 14 defect structures with PBEsol, and then, with r²SCAN, the best at each charge that the defect held. A relaxation stops, often at its first step in the second functional, once it is predicted to gain under 4 meV more in the first or 8 meV in the second, and that gain is counted. One that runs out of steps may have up to 50 meV left. The size correction (after Kumagai and Oba) uses a static permittivity of 15 to 25 by axis. Of two sites it is on the one that is lowest at a charge of +2, by 0.13 eV in PBEsol. Its other charges were started only there, and on another site its levels may differ.", "VASP then ran DD-RSH-CAM on five of the defect's structures and on the perfect cell, with the atoms held. Those are the states that were stable in r²SCAN or might become so, and the hybrid hasn't tested any other charge. The valence-band top is the perfect cell's highest level, moved by r²SCAN's step from its k-point to the true top, and the gap of 5.1 eV is DD-RSH-CAM's by our DFT code. These values leave out spin–orbit coupling, which narrows the ground state's gap by 0.19 eV. DD-RSH-CAM's share of exact exchange falls from 100% at short range to 20% at long range, which is the inverse of the crystal's electronic permittivity, and is half way between at 0.3 Å. Our DFT code then ran each of VASP's DD-RSH-CAM supercells again, with its own PAW files, starting from VASP's spins, and sought no other spin. The hybrid's energies and forces, the potentials for its size corrections and the perfect cell's levels are all our DFT code's. VASP's runs give only the shapes and heights of the defect's orbitals, which decide whether a state counts, and the atoms' shares of the spin.", "As the Fermi level rises through the gap, the defect's charge goes from +2 to 0, then −2. (+2/0) lies 3.03 eV above the valence-band top and 2.04 eV below the conduction-band bottom. It takes more than one electron at once (negative U), and there the charge +1 lies 0.20 eV higher. (0/−2) lies 4.28 eV above the valence-band top and 0.78 eV below the conduction-band bottom. It takes more than one electron at once, but there the charge −1 lies 0.03 eV higher, so near that a negative U isn't shown.", "Counting from the valence-band top, the study from r²SCAN's energies, in HSE06's gap of 4.3 eV, has (+2/0) at 2.43 eV; (0/−1) at 3.79 eV; (−1/−2) at 3.81 eV. That puts (+2/0) 1.86 eV, (0/−1) 0.51 eV and (−1/−2) 0.48 eV below HSE06's conduction-band bottom.", "At a charge of +2, its nearest Sb (at first 1.97 Å away) moves about 0.25 Å outwards, and its 2 nearest Bi (at first 2.15 to 2.31 Å away) move by 0.2 to 0.5 Å outwards. At a charge of 0, its nearest Sb (at first 1.97 Å away) moves about 0.2 Å inwards, and its 2 nearest Bi (at first 2.15 to 2.31 Å away) move by up to 0.2 Å outwards and 0.3 Å inwards. At a charge of −2, its nearest Sb (at first 1.97 Å away) moves about 0.05 Å inwards, and its 2 nearest Bi (at first 2.15 to 2.31 Å away) move by 0.1 to 0.5 Å inwards.", "At a charge of +1, DD-RSH-CAM leaves a force of 0.9 eV/Å, net of any in the perfect cell, on an atom of a localised state that misses being stable by 0.20 eV, so that state might gain up to some tenths of an eV by relaxing.", "The remaining notes are on the crystal's structure and ground state.", "Without spin–orbit coupling, a wide gap in r²SCAN of an oxide of Bi is typically within about 10% of the measured edge of absorption."]}, "run_times": {"this_property": ["Our DFT code, r²SCAN DFPT permittivity and Born charges with their ground state (12 atoms, 60 k-points, further k-points of its own for the field's response): 13 s on 16 vCPUs (AMD EPYC).", "Our DFT code, RPA@r²SCAN dielectric matrix at one q-point with its ground state (12 atoms, 6 k-points, 658 empty bands, 150 eV screening cutoff): 13 s on 16 vCPUs (AMD EPYC).", "Our DFT code, DD-RSH-CAM single point (12 atoms, 48 k-points): 46 s on 16 vCPUs (AMD EPYC).", "Our DFT code, DD-RSH-CAM's screened stand-in single point with band energies (12 atoms, 48 k-points, bands at 1 k-point): 59 s on 16 vCPUs (AMD EPYC).", "Our DFT code, r²SCAN single point (12 atoms, 60 k-points): 7 s on 4 vCPUs (AMD EPYC).", "Our DFT code, HSE06 single point with band energies (12 atoms, 48 k-points, bands at 1 k-point): 37 s on 16 vCPUs (AMD EPYC).", "Our DFT code, r²SCAN single point with band energies (12 atoms, 120 k-points, bands at 4 k-points): 11 s on 4 vCPUs (AMD EPYC).", "Our DFT code, r²SCAN DFPT Γ-point phonons, permittivity and Born charges with their ground state (12 atoms, 60 k-points, further k-points of its own for the field's response): 15 s on 16 vCPUs (AMD EPYC).", "pydefect, finite-size charge corrections, 23 runs: 2 to 4 s each on 4 vCPUs, summing to 50 s.", "Our DFT code, DD-RSH-CAM single point of a supercell, 6 runs (1 k-point): from 1.7 min to 4.5 min (both of those: 59 atoms) on 4 vCPUs (Intel Xeon), summing to 19 min.", "Its runs, timed or not, include those on the perfect crystal, and the semilocal search for the defect's structures."]}}